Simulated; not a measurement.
{"formula": "ZnCoIrO6", "space_group": "P-31c", "property": "electric field gradients and quadrupole couplings", "method": {"name": "r²SCAN+U (U = 2.3 eV on Co)", "program": "dft", "known_error": "These runs use the DFT code's usual PAW data, as the ground state did."}, "notes": ["The gradients are for atoms at rest. Vzz is the tensor's principal value of largest size. A coupling is the size of eQVzz/h, for the isotope's tabulated quadrupole moment Q (Stone, IAEA, INDC(NDS)-0833, 2021).", "Spin–orbit coupling is left out, which can move the gradients at and beside Ir. In our tests it moved some heavy elements' by next to nothing, and Bi's in Bi₂Se₃ by over half.", "The gradient at Ir depends on how its open d shell is filled, which spin–orbit coupling, left out here, can change. In our tests on four salts of Fe with nearly degenerate d orbitals, the splittings were mostly 1.6 to 3 times too large.", "The remaining notes are on the crystal's structure and ground state.", "The magnetic orders were compared without spin–orbit coupling, which is strong on Ir, and can change which is lowest.", "r²SCAN+U can choose the wrong magnetic order, or give one to a crystal that really has none."], "caution": "Some of these results are doubtful; see the notes after them.", "structure": {"cell": {"a": 4.916, "c": 8.726}, "sites": [["Zn", "2b", 0, 0, 0], ["Co", "2c", "1/3", "2/3", 0.25], ["Ir", "2d", "2/3", "1/3", 0.25], ["O", "12i", 0.0038, 0.358, 0.132]], "relaxed_in": "r²SCAN+U (U = 2.3 eV on Co)", "starting_structure": "a calculated one from the Alexandria database"}, "values": {"sites": {"Zn": {"Vzz_1e21_V_per_m2": 1.11, "asymmetry": 0.6, "isotope": "67Zn", "quadrupole_coupling_size_MHz": 3.26, "highest_NQR_line_MHz": 0.922}, "Co": {"Vzz_1e21_V_per_m2": -0.44, "asymmetry": 0.38, "isotope": "59Co", "quadrupole_coupling_size_MHz": 4.44, "highest_NQR_line_MHz": 0.938}, "Ir": {"Vzz_1e21_V_per_m2": 10.4, "asymmetry": 0.11, "Vzz_axis": "at 49° to its shortest bond (to O)", "isotope": "191Ir", "quadrupole_coupling_size_MHz": 205, "highest_NQR_line_MHz": 103}, "O": {"Vzz_1e21_V_per_m2": -5.65, "asymmetry": 0.41, "isotope": "17O", "quadrupole_coupling_size_MHz": 3.5, "highest_NQR_line_MHz": 1.02}}}, "ground_state": {"method": "r²SCAN+U", "program": "dft", "energy_above_hull_meV_per_atom": 133, "magnetic_order": "antiferromagnetic"}, "notes_on_the_results": {"notes": ["By Löwdin's projections in the DFT code, Ir's d orbitals hold 6.54 electrons, and dxy + dx²−y² − (dxz + dyz)/2 − dz² is 0.00, with z along the axis of Vzz. These counts move charge from anions to cations, so they compare only between sites with like neighbours, and to about 0.03 electron. A positive imbalance makes Vzz more positive, but uneven p orbitals, which aren't counted, often outweigh it.", "The gradient at Ir is less sure than the known error says.", "At Zn, Co and O, a coarser mesh of k-points may change the gradient by up to a quarter, or by 0.04 × 10²¹ V/m² where it is small.", "The gradients are those of the magnetic state, whose order, uneven filling of the orbitals or slight distortion can give a site a gradient or an asymmetry that the structure's symmetry forbids. Where it makes a site's atoms differ, the largest is given. Vzz runs from −5.65 to −3.74 at O. An NQR line leaves out the hyperfine field of that order, which would split it.", "The remaining notes are on the crystal's structure and ground state.", "In its magnetic order, a distortion strains the crystal by up to 0.3% and shifts atoms by up to 0.02 Å, which is averaged out in the structure that is given.", "The crystal comes out as a metal with its U, which suits insulators: a U favours moments, and an order of charges or orbitals that would open a gap can be missed."]}, "run_times": {"this_property": ["r²SCAN+U single point with electric field gradients (36 atoms, 270 k-points, spin-polarised): 1.7 min on 16 vCPUs (Intel Xeon).", "r²SCAN+U single point with electric field gradients on a coarser k-mesh as a check (36 atoms, 160 k-points, spin-polarised): 2.4 min on 16 vCPUs (Intel Xeon).", "r²SCAN+U single point (36 atoms, 224 k-points, spin-polarised): 99 s on 16 vCPUs (AMD EPYC).", "Together these used 91 vCPU-minutes."]}}